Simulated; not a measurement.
{"material": "Cu(001) on WSi₂(110) (molybdenum disilicide structure)", "family": "metal films on silicides and a germanide", "design": {"metal": "Cu(001)", "substrate": "WSi2(110)"}, "interface": "Cu(001) on WSi₂(110) (molybdenum disilicide structure)", "metal_structure": "fcc", "model": "A clean film on a clean face, at 0 K. It is strained to a common cell with at least six of its atoms to a layer, and never to a smaller one or a multiple of that, even where the two lattices match, so it usually meets the face at many different sites. The work of adhesion is the work to part them, or twice the metal's surface energy if that is less. The contact angle follows from it by the Young–Dupré equation.", "method": "r²SCAN+rVV10 with PAW at 450 eV, in the DFT code. The learned potential PET-MAD searched for the face's reconstruction and the film's placing, and DFT relaxed the lowest that it found, with the ceramic's lower half held and the film's outer layers rigid. There is no dipole correction. Each material's crystal and surface energy, and an insulator's band edges, were calculated once beforehand, and aren't among this design's timed runs.", "check_against_measurements": {"summary": "No measurement of wetting was found for these crystals, so the values are unchecked. On insulating oxides and halides, the same method's changes were 0.73 J/m² off, against 0.84 for predicting none.", "properties": {}}, "work_of_adhesion_J_per_m2": 3.36, "work_to_part_J_per_m2": 3.36, "work_to_part_before_sides_relax_J_per_m2": 3.6, "work_to_part_by_PET_MAD_J_per_m2": 2.92, "given_back_as_sides_relax_J_per_m2": {"film": 0.17, "ceramic": 0.08}, "contact_angle_degrees": 49, "metal_surface_energy_J_per_m2": 2.02, "ceramic_surface_energy_mean_of_both_faces_J_per_m2": 2.69, "first_layer_above_highest_ceramic_atom_angstrom": 2.0, "first_layer_to_nearest_ceramic_atom": {"Cu–W": {"least_angstrom": 2.51, "mean_angstrom": 2.75, "film_atoms": 17, "film_atoms_near_the_least": 11, "near_means_within_angstrom": 0.35}, "Cu–Si": {"least_angstrom": 2.29, "mean_angstrom": 2.48, "film_atoms": 17, "film_atoms_near_the_least": 15, "near_means_within_angstrom": 0.35}}, "in_the_top_angstrom_of_a_cell_of_the_bare_face": "2 Si and 1 W", "area_angstrom2": 106.0, "film_principal_strains": [0.0191, -0.0348], "angle_as_laid_between_film_shortest_in_plane_bond_and_face_shortest_repeat_degrees": 10.8, "k_mesh": [3, 2, 1], "crystals": ["WSi₂ is indexed in I4/mmm, with a = 3.205 Å, c = 7.796 Å, as DFT relaxed it. It started from the Crystallography Open Database's entry 1532195, which PET-MAD relaxed first."], "structure_relaxed_by_PET_MAD": {"cell_angstrom": [[-0.049, 7.838, 0.0], [-13.527, 0.0, 0.0], [0.0, 0.0, 25.479]], "elements": ["W", "W", "W", "W", "W", "W", "Si", "Si", "Si", "Si", "Si", "Si", "Si", "Si", "Si", "Si", "Si", "Si", "W", "W", "W", "W", "W", "W", "Si", "Si", "Si", "Si", "Si", "Si", "Si", "Si", "Si", "Si", "Si", "Si", "W", "W", "W", "W", "W", "W", "Si", "Si", "Si", "Si", "Si", "Si", "Si", "Si", "Si", "Si", "Si", "Si", "W", "W", "W", "W", "W", "W", "Si", "Si", "Si", "Si", "Si", "Si", "Si", "Si", "Si", "Si", "Si", "Si", "Cu", "Cu", "Cu", "Cu", "Cu", "Cu", "Cu", "Cu", "Cu", "Cu", "Cu", "Cu", "Cu", "Cu", "Cu", "Cu", "Cu", "Cu", "Cu", "Cu", "Cu", "Cu", "Cu", "Cu", "Cu", "Cu", "Cu", "Cu", "Cu", "Cu", "Cu", "Cu", "Cu", "Cu", "Cu", "Cu", "Cu", "Cu", "Cu", "Cu", "Cu", "Cu", "Cu", "Cu", "Cu", "Cu", "Cu", "Cu", "Cu", "Cu", "Cu", "Cu", "Cu", "Cu", "Cu", "Cu", "Cu", "Cu", "Cu", "Cu", "Cu", "Cu", "Cu", "Cu", "Cu", "Cu", "Cu", "Cu"], "positions_angstrom": [[-7.927, 5.877, 5.678], [-5.648, 1.958, 5.678], [-3.418, 5.877, 5.678], [-1.139, 1.958, 5.678], [-12.436, 5.877, 5.678], [-10.157, 1.958, 5.678], [-5.645, 7.204, 5.501], [-3.366, 3.285, 5.501], [-1.136, 7.204, 5.501], [-12.384, 3.285, 5.501], [-10.154, 7.204, 5.501], [-7.875, 3.285, 5.501], [-10.209, 4.55, 5.5], [-7.93, 0.632, 5.5], [-5.7, 4.55, 5.5], [-3.421, 0.632, 5.5], [-1.191, 4.55, 5.5], [-12.439, 0.632, 5.5], [-11.296, 3.919, 7.82], [-9.018, 0.0, 7.82], [-6.788, 3.919, 7.82], [-4.509, 0.0, 7.82], [-2.279, 3.919, 7.82], [0.0, 0.0, 7.82], [-9.04, 5.231, 7.82], [-6.762, 1.312, 7.82], [-4.531, 5.231, 7.82], [-2.253, 1.312, 7.82], [-13.549, 5.231, 7.82], [-11.27, 1.312, 7.82], [-6.814, 6.526, 7.82], [-4.535, 2.607, 7.82], [-2.305, 6.526, 7.82], [-0.026, 2.607, 7.82], [-11.322, 6.526, 7.82], [-9.044, 2.607, 7.82], [-7.928, 5.879, 10.044], [-5.651, 1.967, 10.05], [-3.419, 5.895, 10.071], [-1.14, 1.957, 10.078], [-12.437, 5.86, 10.069], [-10.154, 1.95, 10.048], [-5.671, 7.202, 10.066], [-3.392, 3.272, 10.067], [-1.164, 7.185, 10.094], [-12.421, 3.256, 10.086], [-10.183, 7.173, 10.066], [-7.899, 3.274, 10.053], [-10.183, 4.55, 10.066], [-7.902, 0.642, 10.06], [-5.668, 4.58, 10.066], [-3.383, 0.656, 10.091], [-1.164, 4.564, 10.096], [-12.413, 0.639, 10.068], [-11.276, 3.853, 12.279], [-9.067, 7.798, 12.256], [-6.787, 3.962, 12.25], [-4.578, 7.892, 12.284], [-2.323, 3.917, 12.281], [-13.53, 7.823, 12.282], [-9.041, 5.177, 12.323], [-6.813, 1.33, 12.31], [-4.563, 5.307, 12.33], [-2.227, 1.285, 12.442], [-13.563, 5.207, 12.404], [-11.23, 1.253, 12.307], [-6.816, 6.577, 12.326], [-4.571, 2.654, 12.307], [-2.289, 6.533, 12.408], [-0.048, 2.622, 12.425], [-11.288, 6.437, 12.325], [-8.987, 2.598, 12.291], [-8.568, 8.268, 14.695], [-7.919, 5.829, 14.364], [-7.268, 3.36, 14.666], [-6.056, 9.056, 14.502], [-11.03, 7.539, 14.408], [-10.352, 5.086, 14.49], [-9.884, 10.371, 14.457], [-14.513, 8.568, 14.596], [-13.451, 6.394, 14.556], [-12.657, 4.144, 14.55], [-12.317, 9.632, 14.357], [-16.727, 7.524, 14.552], [-15.867, 5.294, 14.563], [-14.874, 3.073, 14.575], [-5.492, 6.566, 14.471], [-18.323, 4.154, 14.396], [-17.156, 9.873, 14.371], [-7.937, 9.746, 16.45], [-7.034, 7.416, 16.35], [-6.363, 5.071, 16.296], [-5.472, 2.788, 16.371], [-10.353, 8.869, 16.388], [-9.478, 6.571, 16.312], [-8.8, 4.223, 16.333], [-13.524, 10.224, 16.432], [-12.703, 7.956, 16.32], [-11.859, 5.679, 16.374], [-11.152, 3.325, 16.346], [-15.9, 9.275, 16.433], [-15.122, 6.952, 16.388], [-14.24, 4.706, 16.384], [-18.213, 8.326, 16.364], [-17.51, 5.976, 16.368], [-16.653, 3.712, 16.312], [-8.726, 8.134, 18.199], [-7.916, 5.828, 18.199], [-7.106, 3.523, 18.199], [-6.345, 9.056, 18.199], [-11.108, 7.212, 18.199], [-10.298, 4.906, 18.199], [-9.536, 10.439, 18.199], [-14.299, 8.595, 18.199], [-13.489, 6.29, 18.199], [-12.679, 3.984, 18.199], [-11.918, 9.517, 18.199], [-16.68, 7.673, 18.199], [-15.87, 5.367, 18.199], [-15.06, 3.062, 18.199], [-5.535, 6.75, 18.199], [-18.252, 4.445, 18.199], [-17.49, 9.978, 18.199], [-7.941, 9.747, 19.979], [-7.131, 7.442, 19.979], [-6.321, 5.137, 19.979], [-5.511, 2.832, 19.979], [-10.322, 8.825, 19.979], [-9.512, 6.52, 19.979], [-8.702, 4.215, 19.979], [-13.514, 10.208, 19.979], [-12.704, 7.903, 19.979], [-11.894, 5.598, 19.979], [-11.084, 3.293, 19.979], [-15.895, 9.286, 19.979], [-15.085, 6.981, 19.979], [-14.275, 4.676, 19.979], [-18.276, 8.364, 19.979], [-17.466, 6.059, 19.979], [-16.656, 3.754, 19.979]]}, "structure_relaxed_by_DFT": {"cell_angstrom": [[-0.049, 7.838, 0.0], [-13.527, 0.0, 0.0], [0.0, 0.0, 25.479]], "elements": ["W", "W", "W", "W", "W", "W", "Si", "Si", "Si", "Si", "Si", "Si", "Si", "Si", "Si", "Si", "Si", "Si", "W", "W", "W", "W", "W", "W", "Si", "Si", "Si", "Si", "Si", "Si", "Si", "Si", "Si", "Si", "Si", "Si", "W", "W", "W", "W", "W", "W", "Si", "Si", "Si", "Si", "Si", "Si", "Si", "Si", "Si", "Si", "Si", "Si", "W", "W", "W", "W", "W", "W", "Si", "Si", "Si", "Si", "Si", "Si", "Si", "Si", "Si", "Si", "Si", "Si", "Cu", "Cu", "Cu", "Cu", "Cu", "Cu", "Cu", "Cu", "Cu", "Cu", "Cu", "Cu", "Cu", "Cu", "Cu", "Cu", "Cu", "Cu", "Cu", "Cu", "Cu", "Cu", "Cu", "Cu", "Cu", "Cu", "Cu", "Cu", "Cu", "Cu", "Cu", "Cu", "Cu", "Cu", "Cu", "Cu", "Cu", "Cu", "Cu", "Cu", "Cu", "Cu", "Cu", "Cu", "Cu", "Cu", "Cu", "Cu", "Cu", "Cu", "Cu", "Cu", "Cu", "Cu", "Cu", "Cu", "Cu", "Cu", "Cu", "Cu", "Cu", "Cu", "Cu", "Cu", "Cu", "Cu", "Cu", "Cu"], "positions_angstrom": [[-7.927, 5.877, 5.678], [-5.648, 1.958, 5.678], [-3.418, 5.877, 5.678], [-1.139, 1.958, 5.678], [-12.436, 5.877, 5.678], [-10.157, 1.958, 5.678], [-5.645, 7.204, 5.501], [-3.366, 3.285, 5.501], [-1.136, 7.204, 5.501], [-12.384, 3.285, 5.501], [-10.154, 7.204, 5.501], [-7.875, 3.285, 5.501], [-10.209, 4.55, 5.5], [-7.93, 0.632, 5.5], [-5.7, 4.55, 5.5], [-3.421, 0.632, 5.5], [-1.191, 4.55, 5.5], [-12.439, 0.632, 5.5], [-11.296, 3.919, 7.82], [-9.018, 0.0, 7.82], [-6.788, 3.919, 7.82], [-4.509, 0.0, 7.82], [-2.279, 3.919, 7.82], [0.0, 0.0, 7.82], [-9.04, 5.231, 7.82], [-6.762, 1.312, 7.82], [-4.531, 5.231, 7.82], [-2.253, 1.312, 7.82], [-13.549, 5.231, 7.82], [-11.27, 1.312, 7.82], [-6.814, 6.526, 7.82], [-4.535, 2.607, 7.82], [-2.305, 6.526, 7.82], [-0.026, 2.607, 7.82], [-11.322, 6.526, 7.82], [-9.044, 2.607, 7.82], [-7.928, 5.881, 10.053], [-5.654, 1.975, 10.071], [-3.419, 5.895, 10.085], [-1.139, 1.959, 10.098], [-12.435, 5.861, 10.084], [-10.152, 1.946, 10.067], [-5.679, 7.204, 10.088], [-3.403, 3.273, 10.097], [-1.165, 7.188, 10.106], [-12.425, 3.255, 10.104], [-10.196, 7.168, 10.084], [-7.902, 3.278, 10.069], [-10.176, 4.555, 10.083], [-7.9, 0.646, 10.074], [-5.658, 4.592, 10.084], [-3.381, 0.663, 10.109], [-1.164, 4.568, 10.105], [-12.403, 0.645, 10.096], [-11.276, 3.848, 12.278], [-9.072, 7.784, 12.258], [-6.784, 3.99, 12.257], [-4.58, 7.904, 12.285], [-2.326, 3.926, 12.292], [-13.528, 7.818, 12.289], [-9.041, 5.174, 12.353], [-6.824, 1.332, 12.341], [-4.552, 5.328, 12.365], [-2.222, 1.282, 12.48], [-13.565, 5.216, 12.42], [-11.214, 1.257, 12.35], [-6.822, 6.596, 12.362], [-4.588, 2.658, 12.35], [-2.289, 6.53, 12.425], [-0.057, 2.631, 12.461], [-11.301, 6.424, 12.366], [-8.981, 2.613, 12.32], [-8.55, 8.299, 14.663], [-7.924, 5.824, 14.369], [-7.288, 3.321, 14.629], [-6.015, 9.063, 14.472], [-11.038, 7.617, 14.367], [-10.373, 5.136, 14.447], [-9.946, 10.342, 14.421], [-14.52, 8.57, 14.572], [-13.41, 6.422, 14.536], [-12.693, 4.167, 14.508], [-12.355, 9.665, 14.333], [-16.712, 7.503, 14.516], [-15.878, 5.282, 14.545], [-14.885, 3.067, 14.559], [-5.488, 6.519, 14.429], [-18.304, 4.103, 14.36], [-17.142, 9.841, 14.357], [-7.936, 9.746, 16.424], [-7.023, 7.416, 16.297], [-6.365, 5.055, 16.249], [-5.476, 2.78, 16.34], [-10.348, 8.879, 16.362], [-9.48, 6.584, 16.264], [-8.819, 4.218, 16.273], [-13.53, 10.234, 16.4], [-12.694, 7.976, 16.283], [-11.856, 5.687, 16.346], [-11.173, 3.336, 16.294], [-15.902, 9.265, 16.402], [-15.117, 6.952, 16.345], [-14.242, 4.709, 16.343], [-18.202, 8.313, 16.315], [-17.514, 5.967, 16.336], [-16.661, 3.697, 16.274], [-8.728, 8.134, 18.144], [-7.918, 5.828, 18.144], [-7.108, 3.523, 18.144], [-6.347, 9.056, 18.144], [-11.109, 7.212, 18.144], [-10.299, 4.906, 18.144], [-9.538, 10.439, 18.144], [-14.301, 8.595, 18.144], [-13.491, 6.29, 18.144], [-12.681, 3.984, 18.144], [-11.919, 9.517, 18.144], [-16.682, 7.673, 18.144], [-15.872, 5.367, 18.144], [-15.062, 3.062, 18.144], [-5.537, 6.75, 18.144], [-18.253, 4.445, 18.144], [-17.492, 9.978, 18.144], [-7.942, 9.747, 19.925], [-7.132, 7.442, 19.925], [-6.322, 5.137, 19.925], [-5.512, 2.832, 19.925], [-10.324, 8.825, 19.925], [-9.514, 6.52, 19.925], [-8.704, 4.215, 19.925], [-13.515, 10.208, 19.925], [-12.705, 7.903, 19.925], [-11.895, 5.598, 19.925], [-11.085, 3.293, 19.925], [-15.896, 9.286, 19.925], [-15.086, 6.981, 19.925], [-14.276, 4.676, 19.925], [-18.278, 8.364, 19.925], [-17.468, 6.059, 19.925], [-16.658, 3.754, 19.925]]}, "run_times": ["search of a film's placings with PET-MAD (140 atoms): 193 s on 16 vCPUs (AMD EPYC).", "r²SCAN+rVV10 relaxation of a slab, 5 runs (68 to 140 atoms): 46 to 511 s each on 16 vCPUs (AMD EPYC)."]}